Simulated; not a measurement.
{"property": "formation energy and charge levels of a defect in a 2D semiconductor or insulator", "host": "monolayer InSe (GaSe type)", "formula": "InSe", "defect": "In on a site of Se beside a vacancy on a site of Se in the same plane of atoms", "symbol": "In_Se–v_Se", "series": ["Atoms on a site of Se, beside a vacancy on a site of Se in the same plane of atoms, in monolayer InSe, with what is put in changing", "Monolayers with In on the site of an anion beside a vacancy on the site of an anion in the same plane of atoms, with the host changing"], "method": "Plane-wave PAW DFT in our DFT code, on a free-standing monolayer that repeats only in its plane, with no symmetry and no vibrations. r²SCAN+rVV10 made 75 rough relaxations in a cell of 36 sites at one k-point, from different sites, remade bonds, random moves and net spins, and from the lowest neutral shapes among 120 relaxations in a learned potential. The search had no starts from the learned potential PET-MAD. In 3,051 other cases its starts gave a neutral form over 0.1 eV (4% of a typical gap) below the other first starts' in 1.0%, and such a form of another defect in 2.4%. That test covered only neutral states. r²SCAN+rVV10 relaxed the lowest few at each charge in the main cell of 144 sites at Γ, and HSE06, which has no dispersion here, relaxed the lowest few of those, and each charge's shape at the next. r²SCAN+rVV10 also tried HSE06's lowest. rev-vdW-DF2 relaxed only r²SCAN+rVV10's lowest, or failing that HSE06's. Each of these three functionals has its own lattice, which is held. Forces were brought under 0.025 eV/Å. The charges from −2 to +2 were tried. The screened hybrid is a single point on HSE06's structure. It is r²SCAN with a share of exact exchange that follows the sheet's calculated screening, from 14% at short range to 100% at long range. Spin–orbit coupling is only in the values that name it, which are single points with any moment along the normal. Each listed charge's lowest state in the main cell was tested by our DFT code's search for lower electronic states. A charged cell is corrected to a lone defect by our own form of the dielectric-slab correction (after Komsa and others, Phys. Rev. X 4, 031044), with r²SCAN+rVV10's static polarisabilities and the far atoms' potentials.", "lab_check_and_known_error": "This kind missed its lab check for levels, sites and ionisation energies, and passed it for the type of doping. The levels were measured by tunnelling in Mo and W dichalcogenides on substrates, while these sheets are free, and are themselves uncertain by 0.1 to 0.35 eV. With spin–orbit shifts added, HSE06's one-electron levels missed 21 measured depths by 0.30 eV on average (14% of the gap, against a mark of 10%), mostly by being shallower, and ordered 87% of clearly different pairs rightly. Its charge transition levels missed 12 by 0.29 eV (15%), the screened hybrid's by 0.27 (14%), and both ordered only 55% rightly. HSE06 had the measured type of doping in 24 of 26 cases, and the site, shape or spin in 10 of 14, some of them measured on thicker crystals, and two hosts' ionisation energies missed by 3% on average. Before doubtful measurements were set aside those were 25 of 29, 10 of 15 and, for three hosts, 6%. No formation energy was checked against a measurement. In r²SCAN+rVV10, and mostly in Mo and W dichalcogenides, a cell about twice as large moved formation energies and levels by 0.02 eV on average (under 1% of the mean energy or gap), though a shallow carrier's can move by 0.2. In that functional VASP repeated 49 formation energies to 0.02 eV on average (0.7% of their mean size), and 99 levels to under 0.01 eV (0.3% of the gap). In 59 cases from across this kind, a search with three times the starts found an HSE06 state that was over 0.1 eV lower (4% of a typical gap) at 10 of 195 charges, by up to 0.85 eV, though at none in a Mo or W dichalcogenide.", "definitions": "A defect counts as named while its guests stay near their sites and no other atom leaves its own by most of a bond. Other defects of the same atoms, such as swaps, weren't searched in full. Charge transition levels are thermodynamic, between the lowest shapes and spins found at each charge, and include the weakly screened energy of charging a sheet in vacuum. Of the band gaps, only the screened hybrid's and G₀W₀'s have that energy too, so a level just beyond another method's edge (a negative depth) can be inside a free sheet's gap. The screened hybrid's depths can be a few tenths of an eV too large, as its gap is mostly wider than G₀W₀'s and lacks spin–orbit coupling. A substrate or a dielectric would narrow the gap, and make donors and acceptors shallower. A carrier spreads over the cell if its mean weight on the outer half of the atoms is over 60% of that on all. A charge that is only such a carrier isn't counted, and a method that doesn't hold a charge has no value for its levels. A defect that is positive at mid-gap acts as a donor, and one that is negative as an acceptor, while a neutral one may still be a deep trap. There two charges are given where a level lies within 0.1 eV, and a neutral defect's spread carrier counts as given up. The screening length is 2π times the in-plane polarisability. One-electron levels are Kohn–Sham eigenvalues above that method's valence band, aligned by the far atoms with no charge correction. They're among the ten bands on either side of the last filled one, less those that spread over the cell. Without spin or spin–orbit coupling each holds two electrons. HSE06's solid reservoirs have r²SCAN+rVV10's cells, which are scaled to its own minimum unless they hold layers, chains or molecules. In a limit that is rich in one of the host's elements, the monolayer sets the other's, and no further compound is considered. A method in which the monolayer is unstable against its elements has no such limits. Heights count from the bent sheet, and nearest atoms are in Å from the defect's middle, with z along the normal. Moments are Hirshfeld's. A small v is a vacancy.", "notes": ["In the screened hybrid the charge +2 is stable over less than 0.15 eV, which is within the method's error."], "host_values": {"lattice_constants_Å": {"HSE06": [4.039], "r²SCAN+rVV10": [4.007], "rev-vdW-DF2": [4.049]}, "bonds_in_HSE06_Å": {"In–Se": [2.65], "In–In": [2.8]}, "band_gap_eV": {"HSE06": 2.27, "screened hybrid": 3.18, "r²SCAN+rVV10": 2.07, "rev-vdW-DF2": 1.46, "r²SCAN+rVV10 with spin–orbit coupling": 2.05, "G₀W₀ from r²SCAN, on HSE06's structure": 3.02}, "valence_band_from_the_vacuum_eV": {"HSE06": -6.43, "screened hybrid": -6.95, "r²SCAN+rVV10": -6.27, "rev-vdW-DF2": -6.16, "r²SCAN+rVV10 with spin–orbit coupling": -6.24}, "static_screening_length_in_r²SCAN+rVV10_Å": 40.1, "carriers_trapped_by_the_perfect_sheet": {"about": "In the same cells and methods, the sheet with no defect was searched for a pair of holes or of electrons that traps itself, from joined atoms and broken bonds, and in HSE06 for a single carrier, from a few distortions. A positive depth means that they are lower trapped than in the band, and a negative one that the state is metastable. No barrier to trapping was calculated, and none of this was checked against a measurement.", "states": [{"carriers": "a hole", "structure_in_HSE06": "No bond is made or broken. The largest moment is 0.09 μB, on Se.", "transition": "(+1/0)", "above_the_valence_band_eV": {"HSE06": -0.24, "screened hybrid": 0.2}}, {"carriers": "two holes", "structure_in_HSE06": "One In lies 1.09 Å outwards from a site of In, with 3 Se at 2.52 Å. One In lies 1.09 Å outwards from a site of In, with 3 Se at 2.52 Å. Those two sites are 2.80 Å apart, one above the other.", "transition": "(+2/0)", "above_the_valence_band_eV": {"HSE06": -0.41, "screened hybrid": -0.05, "r²SCAN+rVV10": -0.74}}]}, "formation_energy_eV_per_formula_unit": {"HSE06": -1.29, "r²SCAN+rVV10": -1.2, "rev-vdW-DF2": -0.89}}, "formation_energy_when_neutral_eV": {"from solid In (I4/mmm) and solid Se (P3_121)": {"HSE06": 5.25, "r²SCAN+rVV10": 5.15, "rev-vdW-DF2": 4.43}, "In-rich": {"HSE06": 2.67, "r²SCAN+rVV10": 2.75, "rev-vdW-DF2": 2.65}, "Se-rich": {"HSE06": 6.54, "r²SCAN+rVV10": 6.35, "rev-vdW-DF2": 5.32}}, "energy_to_part_it_into_its_two_neutral_defects_eV": {"HSE06": 0.49, "r²SCAN+rVV10": 0.44, "rev-vdW-DF2": 0.17}, "charge_with_the_Fermi_level_at_mid_gap": {"HSE06": "0", "screened hybrid": "0", "r²SCAN+rVV10": "0", "rev-vdW-DF2": "+1 or 0"}, "charges_stable_within_the_gap": {"HSE06": [1, 0, -1], "screened hybrid": [2, 1, 0, -1]}, "charge_transition_levels": [{"transition": "(+2/+1)", "from_the_vacuum_eV": {"HSE06": -6.6, "screened hybrid": -6.68, "r²SCAN+rVV10": -6.62, "rev-vdW-DF2": -6.61, "r²SCAN+rVV10 with spin–orbit coupling": -6.62}, "above_the_valence_band_eV": {"HSE06": -0.16, "screened hybrid": 0.27, "r²SCAN+rVV10": -0.35, "rev-vdW-DF2": -0.45, "r²SCAN+rVV10 with spin–orbit coupling": -0.38}, "below_the_conduction_band_eV": {"HSE06": 2.43, "screened hybrid": 2.91, "r²SCAN+rVV10": 2.42, "rev-vdW-DF2": 1.92, "r²SCAN+rVV10 with spin–orbit coupling": 2.43}, "notes_on_the_results": {"caution": ["In HSE06 and the screened hybrid the perfect sheet's own level for trapped holes is deeper than this one or within 0.2 eV of it, so in this step the defect holds them little better, if at all."]}}, {"transition": "(+1/0)", "from_the_vacuum_eV": {"HSE06": -5.53, "screened hybrid": -5.67, "r²SCAN+rVV10": -5.55, "rev-vdW-DF2": -5.51, "r²SCAN+rVV10 with spin–orbit coupling": -5.55}, "above_the_valence_band_eV": {"HSE06": 0.91, "screened hybrid": 1.28, "r²SCAN+rVV10": 0.72, "rev-vdW-DF2": 0.65, "r²SCAN+rVV10 with spin–orbit coupling": 0.69}, "below_the_conduction_band_eV": {"HSE06": 1.36, "screened hybrid": 1.9, "r²SCAN+rVV10": 1.35, "rev-vdW-DF2": 0.81, "r²SCAN+rVV10 with spin–orbit coupling": 1.35}}, {"transition": "(0/-1)", "from_the_vacuum_eV": {"HSE06": -4.71, "screened hybrid": -4.77, "r²SCAN+rVV10": -4.68, "rev-vdW-DF2": -4.8, "r²SCAN+rVV10 with spin–orbit coupling": -4.68}, "above_the_valence_band_eV": {"HSE06": 1.72, "screened hybrid": 2.17, "r²SCAN+rVV10": 1.59, "rev-vdW-DF2": 1.36, "r²SCAN+rVV10 with spin–orbit coupling": 1.56}, "below_the_conduction_band_eV": {"HSE06": 0.54, "screened hybrid": 1.0, "r²SCAN+rVV10": 0.49, "rev-vdW-DF2": 0.1, "r²SCAN+rVV10 with spin–orbit coupling": 0.49}}, {"transition": "(-1/-2)", "from_the_vacuum_eV": {"HSE06": -3.67, "screened hybrid": -3.76, "r²SCAN+rVV10": -3.67, "rev-vdW-DF2": -3.83, "r²SCAN+rVV10 with spin–orbit coupling": -3.66}, "above_the_valence_band_eV": {"HSE06": 2.76, "screened hybrid": 3.19, "r²SCAN+rVV10": 2.6, "rev-vdW-DF2": 2.33, "r²SCAN+rVV10 with spin–orbit coupling": 2.58}, "below_the_conduction_band_eV": {"HSE06": -0.5, "screened hybrid": -0.01, "r²SCAN+rVV10": -0.53, "rev-vdW-DF2": -0.86, "r²SCAN+rVV10 with spin–orbit coupling": -0.53}}], "agreement_of_the_methods": "HSE06, r²SCAN+rVV10 and rev-vdW-DF2 agree on the sign of the formation energy from the elements, and span 0.82 eV, or 16% of the largest. HSE06, screened hybrid, r²SCAN+rVV10 and rev-vdW-DF2 agree on its charge at mid-gap, though a level lies close to there. From the vacuum, the 4 functionals' (+2/+1) levels span 0.08 eV, or 4% of HSE06's gap. From the vacuum, the 4 functionals' (+1/0) levels span 0.16 eV, or 7% of HSE06's gap. From the vacuum, the 4 functionals' (0/-1) levels span 0.12 eV, or 5% of HSE06's gap. From the vacuum, the 4 functionals' (-1/-2) levels span 0.16 eV, or 7% of HSE06's gap.", "states": [{"charge": 2, "method": "HSE06", "net_spin_μB": 1, "structure": "One In lies 1.53 Å from the sheet's middle plane, in a hollow, with 4 In at 2.82, 2.97, 3.13 and 3.36 Å and 1 Se at 2.95 Å. One In lies 1.11 Å inwards and 0.96 Å sideways from a site of Se, with 4 In at 2.82, 2.97, 3.14 and 3.37 Å and 1 Se at 2.94 Å. A site of In is empty, and around it In–Se is 4.25 Å, against 4.68 Å in the perfect sheet. A site of Se is empty, and around it In–In is 4.51 Å, against 4.04 Å in the perfect sheet.", "largest_moments_μB": ["In 0.20", "In 0.20", "In 0.10", "In 0.10"], "Bader_charges_e": ["In +0.23", "In +0.24"], "one_electron_levels_in_the_gap_eV": {"HSE06": ["0.34: up, filled, 72% on In, 28% on Se", "1.48: up, empty, 76% on In, 24% on Se", "1.89: up, empty, 64% on In, 36% on Se", "0.01: down, filled, 55% on Se, 45% on In", "1.00: down, empty, 75% on In, 25% on Se", "1.57: down, empty, 76% on In, 24% on Se", "1.94: down, empty, 64% on In, 36% on Se"], "r²SCAN+rVV10 with spin–orbit coupling": ["0.21: filled", "0.67: empty", "1.07: empty", "1.14: empty", "1.56: empty", "1.62: empty", "1.93: empty", "2.04: empty"]}, "charge_correction_eV": 2.68, "nearest_atoms": ["In -0.89 1.12 1.43", "In 0.52 -1.33 1.44", "Se -2.24 -1.29 2.46", "In -0.57 -0.32 -1.33", "In 3.68 -0.20 1.20", "In 1.67 3.29 1.20", "In 1.46 -4.13 1.15", "In -2.84 3.33 1.14", "In -2.52 -3.78 1.32", "In -4.53 -0.29 1.32", "Se 1.43 5.45 2.61", "Se 5.44 -1.49 2.61", "Se -0.53 -4.99 2.60", "Se -4.59 2.03 2.60", "Se 3.44 1.99 2.63", "Se -2.56 5.47 2.59", "Se 3.46 -4.96 2.59"]}, {"charge": 1, "method": "HSE06", "net_spin_μB": 0, "structure": "One In lies 1.43 Å from the sheet's middle plane, in a hollow, with 4 In at 2.75, 2.89, 2.92 and 3.12 Å and 1 Se at 3.07 Å. One In lies 0.61 Å inwards and 0.89 Å sideways from a site of Se, with 3 In at 2.75, 2.89 and 3.37 Å and 1 Se at 2.92 Å. A site of In is empty, and around it In–Se is 4.29 Å, against 4.68 Å in the perfect sheet. A site of Se is empty, and around it In–In is 4.23 Å, against 4.04 Å in the perfect sheet.", "Bader_charges_e": ["In +0.07", "In +0.25"], "one_electron_levels_in_the_gap_eV": {"HSE06": ["0.11: filled, 50% on In, 50% on Se", "0.52: filled, 73% on In, 27% on Se", "1.63: empty, 75% on In, 25% on Se", "1.91: empty, 65% on In, 35% on Se"], "r²SCAN+rVV10 with spin–orbit coupling": ["0.06 (×2): filled", "0.43 (×2): filled", "1.23 (×2): empty", "1.60 (×2): empty"]}, "charge_correction_eV": 0.7, "nearest_atoms": ["In -0.44 0.68 1.33", "In 0.93 -1.60 1.99", "Se -1.94 -1.72 2.50", "In -0.34 -0.57 -1.30", "In 1.75 -4.30 1.37", "In 1.86 2.80 1.26", "In -2.37 2.82 1.10", "In 4.04 -0.56 1.22", "In -4.18 -0.68 1.32", "Se -2.24 5.03 2.54", "Se 1.73 5.05 2.58", "In -2.20 -4.16 1.37", "Se 5.77 -1.87 2.66", "Se -4.25 1.66 2.55", "Se 3.78 -5.36 2.66", "Se 3.78 1.63 2.65", "Se -0.26 -5.42 2.66"], "next_states_found": [{"higher_by_eV": {"HSE06": 0.02}, "net_spin_μB": 0, "structure": "One In lies 0.97 Å inwards and 0.90 Å sideways from a site of Se, with 4 In at 2.73, 2.89, 3.16 and 3.24 Å and 1 Se at 3.01 Å. One In lies 0.96 Å inwards and 0.91 Å sideways from a site of Se, with 4 In at 2.73, 2.89, 3.18 and 3.25 Å and 1 Se at 3.00 Å. A site of In is empty, and around it In–Se is 4.20 Å, against 4.68 Å in the perfect sheet."}, {"higher_by_eV": {"HSE06": 0.33}, "net_spin_μB": 2, "structure": "One In lies 0.21 Å outwards and 1.11 Å sideways from a site of In, with 1 Se at 2.74 Å and 3 In at 2.85, 2.94 and 2.99 Å. One In lies 0.92 Å inwards and 0.46 Å sideways from a site of Se, with 3 In at 2.85, 2.89 and 2.91 Å. A site of Se is empty, and around it In–In is 4.33 Å, against 4.04 Å in the perfect sheet."}]}, {"charge": 0, "method": "HSE06", "net_spin_μB": 1, "structure": "One In lies 0.16 Å outwards and 1.10 Å sideways from a site of In, with 4 In at 2.77, 2.91 (×2) and 3.29 Å and 1 Se at 2.80 Å. One In lies 0.61 Å inwards and 0.51 Å sideways from a site of Se, with 3 In at 2.77, 2.84 and 2.89 Å. A site of Se is empty, and around it In–In is 4.07 Å, against 4.04 Å in the perfect sheet.", "largest_moments_μB": ["In 0.27", "In 0.24", "In 0.08", "In 0.07"], "Bader_charges_e": ["In +0.11", "In +0.15"], "one_electron_levels_in_the_gap_eV": {"HSE06": ["0.26: up, filled, 56% on In, 44% on Se", "0.57: up, filled, 73% on In, 27% on Se", "0.85: up, filled, 72% on In, 28% on Se", "1.96: up, empty, 67% on In, 33% on Se", "0.27: down, filled, 56% on In, 44% on Se", "0.66: down, filled, 74% on In, 26% on Se", "1.70: down, empty, 74% on In, 26% on Se", "2.01: down, empty, 65% on In, 35% on Se"], "r²SCAN+rVV10 with spin–orbit coupling": ["0.20 (×2): filled", "0.50: filled", "0.57: filled", "0.81: filled", "1.39: empty", "1.64: empty", "1.71: empty"]}, "nearest_atoms": ["In -0.76 0.20 1.53", "In 1.21 -1.67 2.05", "Se -2.41 -1.79 2.61", "In -0.52 -0.74 -1.22", "In 1.59 2.49 1.31", "In 1.56 -4.42 1.47", "In -2.48 2.51 1.21", "In 3.86 -0.77 1.35", "In -2.40 -4.20 1.44", "Se -2.44 4.81 2.56", "Se 1.52 4.82 2.58", "In -4.53 -0.83 1.37", "Se 3.63 1.51 2.67", "Se 3.62 -5.53 2.70", "Se -0.49 -5.54 2.72", "Se -4.54 1.51 2.58"]}, {"charge": -1, "method": "HSE06", "net_spin_μB": 0, "structure": "One In lies 0.51 Å inwards and 0.42 Å sideways from a site of Se, with 3 In at 2.72 and 2.77 (×2) Å. A site of Se is empty, and around it In–In is 2.90, 3.40 and 4.02 Å, against 4.04 Å in the perfect sheet. The two sites are 4.04 Å apart, in one plane of atoms. Of the host's atoms, these have drawn together: In–In from 4.04 to 2.90 Å. The sheet bends by 0.2 Å across the cell.", "Bader_charges_e": ["In +0.13"], "one_electron_levels_in_the_gap_eV": {"HSE06": ["0.04: filled, 65% on Se, 35% on In", "0.08: filled, 63% on Se, 37% on In", "0.43: filled, 59% on In, 41% on Se", "0.78: filled, 74% on In, 26% on Se", "1.13: filled, 72% on In, 28% on Se", "2.09: empty, 66% on In, 34% on Se"], "r²SCAN+rVV10 with spin–orbit coupling": ["0.03 (×2): filled", "0.07 (×2): filled", "0.34 (×2): filled", "0.68 (×2): filled", "1.11 (×2): filled", "1.77 (×2): empty"]}, "charge_correction_eV": 0.64, "nearest_atoms": ["In 0.90 -1.57 2.24", "In -1.20 0.14 1.63", "In -2.84 2.51 1.30", "In 0.98 -4.27 1.65", "In 1.17 2.57 1.36", "In 3.37 -0.65 1.57", "Se -2.88 4.88 2.59", "Se -2.96 -1.73 2.68", "Se 1.09 4.94 2.59", "In -0.94 -0.65 -1.14", "Se 3.15 -5.42 2.74", "Se -5.00 1.60 2.60", "Se 3.25 1.75 2.74"], "next_states_found": [{"higher_by_eV": {"HSE06": 0.28}, "net_spin_μB": 2, "structure": "One In lies 0.86 Å inwards and 1.00 Å sideways from a site of Se, with 4 In at 2.73, 2.83 and 3.04 (×2) Å. One In lies 0.55 Å inwards and 0.66 Å sideways from a site of Se, with 3 In at 2.73, 2.83 and 2.96 Å. A site of In is empty, and around it In–Se is 4.39 Å, against 4.68 Å in the perfect sheet."}]}, {"charge": -2, "method": "HSE06", "net_spin_μB": 1, "structure": "One In lies 0.45 Å outwards and 1.03 Å sideways from a site of In, with 4 In at 2.73, 2.84, 3.00 and 3.29 Å and 1 Se at 2.91 Å. One In lies 0.45 Å inwards and 0.48 Å sideways from a site of Se, with 3 In at 2.73, 2.75 and 2.77 Å. A site of Se is empty, and around it In–In is 3.96 Å, against 4.04 Å in the perfect sheet. The sheet bends by 0.2 Å across the cell.", "largest_moments_μB": ["In 0.30", "In 0.13", "In 0.10", "Se 0.07", "Se 0.06", "Se 0.06"], "Bader_charges_e": ["In +0.16", "In +0.12"], "one_electron_levels_in_the_gap_eV": {"HSE06": ["0.09: up, filled, 64% on Se, 36% on In", "0.16: up, filled, 61% on Se, 39% on In", "0.48: up, filled, 57% on In, 43% on Se", "0.83: up, filled, 73% on In, 26% on Se", "1.22: up, filled, 73% on In, 27% on Se", "1.52: up, filled, 65% on In, 35% on Se", "0.11: down, filled, 63% on Se, 37% on In", "0.20: down, filled, 62% on Se, 38% on In", "0.54: down, filled, 59% on In, 41% on Se", "0.89: down, filled, 74% on In, 26% on Se", "1.24: down, filled, 72% on In, 28% on Se", "2.24: down, empty, 63% on In, 37% on Se"], "r²SCAN+rVV10 with spin–orbit coupling": ["0.11 (×2): filled", "0.17: filled", "0.20: filled", "0.45: filled", "0.49: filled", "0.78: filled", "0.83: filled", "1.20: filled", "1.24: filled", "1.45: filled", "1.93: empty"]}, "charge_correction_eV": 2.63, "nearest_atoms": ["In -0.79 0.14 1.98", "In 1.26 -1.62 2.35", "In -0.38 -0.70 -0.88", "In 1.50 2.43 1.48", "In -2.46 2.38 1.44", "In 1.39 -4.31 1.68", "In 3.71 -0.69 1.52", "Se -2.64 -1.94 2.83", "Se -2.43 4.81 2.64", "In -4.60 -0.86 1.52", "In -2.49 -4.25 1.59", "Se 1.56 4.92 2.63", "Se 3.57 -5.50 2.74"]}], "lowest_neutral_shapes_of_the_search": [{"method": "r²SCAN+rVV10, roughly, in the small cell", "above_the_lowest_eV": 0.0, "net_spin_μB": 1, "structure": "One In lies 0.29 Å outwards and 1.19 Å sideways from a site of In, with 4 In at 2.77, 2.91, 2.96 and 3.15 Å and 1 Se at 2.85 Å. One In lies 0.69 Å inwards and 0.53 Å sideways from a site of Se, with 3 In at 2.77, 2.84 and 2.89 Å. A site of Se is empty, and around it In–In is 4.03 Å, against 4.01 Å in the perfect sheet."}, {"method": "r²SCAN+rVV10, roughly, in the small cell", "above_the_lowest_eV": 0.57, "net_spin_μB": 3, "structure": "One In lies 0.88 Å inwards and 0.93 Å sideways from a site of Se, with 4 In at 2.83, 2.85, 3.03 and 3.22 Å and 1 Se at 2.98 Å. One In lies 0.96 Å inwards and 0.77 Å sideways from a site of Se, with 4 In at 2.83, 2.85, 2.97 and 3.18 Å. A site of In is empty, and around it In–Se is 4.24 Å, against 4.67 Å in the perfect sheet."}, {"method": "r²SCAN+rVV10, roughly, in the small cell", "above_the_lowest_eV": 0.64, "net_spin_μB": 1, "structure": "One In lies 1.36 Å outwards and 1.39 Å sideways from a site of Se, with 2 Se at 3.06 and 3.09 Å and 2 In at 3.34 and 3.54 Å. From it, that site's other neighbours are 1 In at 3.80 Å. A site of Se is empty, and around it In–In is 2.96, 4.37 and 4.78 Å, against 4.01 Å in the perfect sheet. The two sites are 4.01 Å apart, in one plane of atoms. Of the host's atoms, these have drawn together: In–In from 4.01 to 2.92 Å, In–In from 4.01 to 2.96 Å and In–In from 4.01 to 3.06 Å."}], "run_times": ["r²SCAN+rVV10 single point in our DFT code (36 atoms): 12 s on 4 vCPUs (AMD EPYC).", "r²SCAN+rVV10 rough relaxations of the search, up to eight in turn, in our DFT code, 18 runs (35 atoms): 63 to 1,302 s each on 4 vCPUs (AMD EPYC 9755).", "relaxations with a learned potential, and not DFT (35 atoms): 8 s on one shared H100.", "r²SCAN+rVV10 single point in our DFT code, 7 runs (143 to 144 atoms): 79 to 324 s each on 16 vCPUs (AMD EPYC, AMD EPYC 9755).", "r²SCAN+rVV10 relaxation in our DFT code, 12 runs (143 atoms): 290 to 1,108 s each on 16 vCPUs (AMD EPYC 9755, Intel Xeon 6975P-C).", "HSE06 single point in our DFT code (144 atoms): 15 s on one H200.", "HSE06 relaxation in our DFT code, 18 runs (143 atoms): 16 to 53 s each on one H100.", "HSE06 search for a lower electronic state in our DFT code, 6 runs (143 atoms): 46 to 59 s each on one H100.", "r²SCAN+rVV10 search for a lower electronic state in our DFT code, 5 runs (143 atoms): 699 to 862 s each on 16 vCPUs (AMD EPYC 9755, Intel Xeon 6975P-C).", "screened hybrid single point in our DFT code (144 atoms): 53 s on one H200.", "screened hybrid single point with a search for a lower electronic state in our DFT code, 5 runs (143 atoms): 78 to 174 s each on one H100.", "rev-vdW-DF2 single point in our DFT code (144 atoms): 48 s on 16 vCPUs (AMD EPYC).", "rev-vdW-DF2 relaxation with a search for a lower electronic state in our DFT code, 5 runs (143 atoms): 243 to 705 s each on 16 vCPUs (AMD EPYC 9755, Intel Xeon 6975P-C, Intel Xeon Platinum 8488C).", "r²SCAN+rVV10 spin–orbit single point in our DFT code (144 atoms): 18 s on one H200.", "r²SCAN+rVV10 spin–orbit single point with a search for a lower electronic state in our DFT code, 5 runs (143 atoms): 21 to 54 s each on one H100.", "r²SCAN+rVV10 search for a lower electronic state in our DFT code, in which at least one calculation stopped for want of memory (143 atoms): 390 s on 16 vCPUs (AMD EPYC 9755).", "r²SCAN+rVV10 search for a lower electronic state in our DFT code (143 atoms): 24 s on one H100."]}